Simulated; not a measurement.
{"material": "amorphous SiO₂/largely crystalline HfO₂ with an oxide layer of 75% Lu and 25% Sc", "family": "dipole layers between amorphous silica and largely crystalline hafnia", "design": {"dopant": "Sc", "codopant": "Lu", "share": 75}, "added_cations_1e14_per_cm2": {"Lu": 5.44, "Sc": 1.81}, "method": "Learned potentials made this structure. NEP89 quenched the two films, and PET-MAD relaxed them, and then, with every mass set to 25 u, melted the middle of the stack at 5000 K, held it at 3200 K for 4.5 ps, cooled it to 1400 K in 9 ps and then to 100 K, and relaxed it. r²SCAN at 500 eV (PAW, Γ point, dipole correction) then relaxed it for up to 12 steps, towards 0.12 eV/Å. Atoms tagged 0 stayed where the potentials put them, and those tagged 2 moved as one body. The undoped stacks' and crystalline oxides' values were calculated beforehand in the DFT code, with the same PAW files. A threshold shift is the vacuum step of a blank, which is the same stack with a layer of HfO₂, less this stack's.", "check_against_measurements": "This method missed its check: for six elements, differences between mean shifts were 0.32 V off, where 0.25 was allowed and predicting no change gives 0.44. That supports a large change's direction, and not its size. The other quantities are unchecked. No measured shift was compared for Lu. Measured with Sc alone, in other stacks: −0.05 V for a whole film of its oxide, with fixed charge taken out (Adachi et al., ECS Transactions 11(4), 157, 2007).", "limits": "There is no silicon channel, gate metal or fixed charge, and the layer was put at the interface by hand. The potentials have no explicit long-range electrostatics. PET-MAD's energies favour large dipoles more than r²SCAN's do, so it probably exaggerates differences between layers. The slab's free faces can set its gap. The melt's height is fixed by an assumed volume for each oxide, which the added thickness mostly repeats.", "note": "This is one small glass. Its step scatters from glass to glass by 0.6 to 1.2 V, depending on the layer, so only the mean of many is a prediction. A state's shares are as the DFT code divides it among the atoms, and another division would give other shares.", "zero_of_the_shifts": "The blank only adds HfO₂ to HfO₂, which should shift nothing, yet its vacuum step lies 0.26 ± 0.05 V from that of the stack with no layer, for an unknown cause. So the zero of these shifts is unsure by about that much, and those from the blank were mostly more negative than the measured ones. This layer's mean shift is negative from the blank and positive from the stack with no layer, so the calculation doesn't show which way it moves a threshold.", "threshold_shift_of_all_cells_V": {"mean": -0.256, "standard_error": 0.078, "cells": 124, "mean_from_the_stack_with_no_layer": 0.012}, "r2SCAN": {"vacuum_step_hafnia_less_silica_eV": -3.201, "slab_gap_eV": 2.694, "highest_filled_state_shares": {"O": 0.91, "Si": 0.03, "Hf": 0.0, "Lu": 0.06, "Sc": 0.0}, "lowest_empty_state_shares": {"O": 0.43, "Si": 0.0, "Hf": 0.57, "Lu": 0.0, "Sc": 0.0}, "threshold_shift_V": 1.657, "largest_force_left_eV_per_angstrom": 0.104, "dopants": {"Lu": {"effective_coordination_number": 4.57, "oxygen_bond_angstrom": 2.176, "share_of_its_oxygens_on_Si": 0.4, "share_of_its_oxygens_on_Hf": 0.64}, "Sc": {"effective_coordination_number": 4.29, "oxygen_bond_angstrom": 2.036, "share_of_its_oxygens_on_Si": 0.1, "share_of_its_oxygens_on_Hf": 0.9}}, "Si_O_Si_bridges": 42, "oxygens_on_one_Si": 12, "O_O_bonds": 0}, "structure_from_the_learned_potentials": {"cell_angstrom": [10.5, 10.5, 29.0], "elements": "O Si Si Si O O O Si O O O O O O O Si O O Si Si O O Si O O Si O O Si O Si O Si O Si O O O Si O O O O O Si Si O O O Si O O O O Si O O Si O O O O O Si O Si O Si Si Si O O O O O Hf O Hf O O Hf Hf Hf Hf Hf O O O Hf O O O O Hf O Hf O O O O O O O O O O O O O Hf O Hf Hf O Hf Hf O O O O Hf Hf O O O Hf O O Hf O Hf Hf Hf O O O Hf O O O O Hf O O O Lu O Lu O O Lu Sc O O O Lu O Lu O Lu Sc O O O", "tags": "11101010011010101100010010001110100001111110111101101010100001010011101011112111111121212122222122121222122212212221111121112221112222112212212111111111111111111111", "positions_angstrom": [[2.824, 1.406, 13.829], [7.146, 8.281, 10.283], [1.459, 8.276, 12.163], [6.634, 8.382, 7.435], [4.71, 10.266, 12.729], [3.826, 2.789, 8.75], [0.045, 8.969, 15.339], [9.465, 2.589, 8.202], [0.504, 2.255, 7.738], [9.32, 2.575, 17.657], [0.086, 7.915, 12.988], [0.215, 10.23, 7.696], [6.712, 9.378, 11.374], [9.564, 5.928, 6.015], [6.217, 1.631, 11.61], [0.152, 10.073, 6.06], [0.191, 3.188, 11.501], [6.712, 4.27, 11.306], [8.408, 1.641, 5.766], [4.251, 2.934, 7.21], [5.741, 6.997, 7.436], [2.759, 7.451, 12.701], [5.97, 5.375, 7.357], [7.142, 5.053, 6.294], [8.246, 5.582, 13.322], [5.689, 0.572, 6.028], [8.088, 7.968, 6.891], [10.138, 7.206, 8.325], [10.291, 1.751, 10.814], [0.934, 8.019, 10.613], [5.989, 5.273, 10.279], [8.391, 1.663, 7.4], [3.416, 3.712, 10.042], [6.766, 9.087, 8.877], [2.854, 0.858, 6.073], [1.548, 0.157, 5.401], [4.211, 0.313, 5.358], [0.981, 0.993, 9.95], [10.154, 7.22, 9.963], [5.917, 6.931, 13.68], [4.385, 5.017, 10.289], [6.959, 5.667, 15.76], [1.929, 4.386, 9.776], [4.683, 4.481, 6.91], [10.028, 7.72, 14.516], [6.221, 0.138, 12.257], [6.338, 6.863, 10.452], [9.186, 2.215, 9.73], [3.076, 2.492, 6.148], [6.493, 3.081, 12.397], [10.286, 5.686, 10.564], [6.43, 4.784, 8.793], [8.73, 7.91, 10.374], [9.149, 4.119, 7.806], [7.339, 6.442, 14.314], [2.651, 0.53, 7.684], [1.997, 9.83, 12.324], [9.586, 7.378, 6.792], [9.504, 0.503, 5.367], [8.792, 3.213, 5.367], [6.974, 1.133, 5.177], [3.298, 2.842, 11.358], [6.045, 9.573, 6.522], [3.156, 10.456, 13.293], [5.433, 1.809, 7.064], [8.686, 4.574, 6.312], [9.582, 0.887, 11.978], [8.656, 1.272, 13.296], [0.944, 4.618, 11.03], [1.196, 0.878, 8.317], [9.655, 1.315, 14.566], [10.424, 8.464, 5.895], [1.514, 3.33, 17.944], [8.822, 1.909, 20.106], [1.013, 1.967, 20.129], [10.316, 3.52, 19.288], [10.135, 1.307, 22.008], [2.378, 1.4, 18.513], [3.1, 6.514, 18.447], [4.912, 5.181, 20.145], [5.17, 2.672, 17.926], [3.148, 4.656, 19.428], [10.242, 6.464, 19.544], [6.835, 5.322, 19.847], [6.635, 5.086, 23.396], [2.649, 8.894, 17.402], [4.887, 9.038, 23.761], [3.932, 10.335, 19.157], [4.887, 7.67, 22.29], [3.796, 1.47, 17.047], [3.131, 3.836, 21.811], [6.635, 6.554, 22.002], [10.139, 3.836, 21.814], [10.135, 5.085, 23.399], [3.133, 1.307, 22.005], [5.667, 10.06, 20.002], [4.882, 3.789, 23.761], [1.388, 9.035, 23.762], [8.85, 4.915, 19.932], [10.134, 6.555, 22.006], [4.113, 4.342, 17.522], [1.387, 3.788, 23.773], [1.384, 0.978, 23.823], [8.385, 0.981, 23.822], [8.021, 2.781, 13.058], [8.382, 6.233, 23.82], [6.642, 3.834, 21.813], [4.886, 0.979, 23.815], [3.41, 6.046, 15.358], [4.886, 2.42, 22.29], [6.643, 9.083, 21.807], [10.268, 0.223, 20.188], [1.385, 7.67, 22.288], [1.384, 6.232, 23.82], [8.386, 7.672, 22.288], [2.963, 8.4, 19.343], [5.1, 8.105, 16.039], [1.413, 10.107, 19.347], [7.382, 0.256, 13.435], [1.169, 4.974, 19.984], [10.135, 10.332, 23.394], [0.12, 2.356, 15.935], [6.753, 9.757, 18.439], [1.278, 7.665, 20.216], [3.137, 6.556, 22.006], [6.638, 10.335, 23.392], [10.137, 9.084, 21.806], [4.864, 8.131, 20.164], [7.81, 1.28, 18.309], [8.498, 7.583, 20.196], [1.384, 2.423, 22.297], [8.387, 2.424, 22.295], [3.134, 10.331, 23.392], [8.39, 3.79, 23.772], [9.241, 10.236, 18.544], [10.172, 5.165, 17.833], [3.134, 5.084, 23.397], [6.639, 1.306, 22.003], [1.38, 3.643, 15.025], [4.887, 6.232, 23.823], [8.389, 9.038, 23.764], [4.098, 7.5, 14.201], [3.134, 9.083, 21.806], [3.733, 2.65, 19.471], [6.124, 1.516, 19.482], [0.574, 9.361, 17.209], [9.283, 3.844, 15.451], [5.067, 6.219, 16.964], [6.857, 3.935, 18.345], [8.385, 7.678, 14.727], [3.18, 3.394, 13.33], [8.046, 8.215, 18.349], [9.926, 7.698, 17.989], [1.518, 4.931, 12.504], [6.835, 6.616, 18.321], [10.02, 4.614, 13.613], [3.306, 9.429, 14.6], [4.202, 9.931, 16.44], [0.18, 6.268, 15.011], [1.612, 5.288, 16.356], [8.33, 4.615, 16.91], [5.307, 3.438, 13.406], [1.058, 0.912, 17.003], [6.579, 1.667, 16.847]]}, "structure_after_r2SCAN": {"cell_angstrom": [10.5, 10.5, 29.0], "elements": "O Si Si Si O O O Si O O O O O O O Si O O Si Si O O Si O O Si O O Si O Si O Si O Si O O O Si O O O O O Si Si O O O Si O O O O Si O O Si O O O O O Si O Si O Si Si Si O O O O O Hf O Hf O O Hf Hf Hf Hf Hf O O O Hf O O O O Hf O Hf O O O O O O O O O O O O O Hf O Hf Hf O Hf Hf O O O O Hf Hf O O O Hf O O Hf O Hf Hf Hf O O O Hf O O O O Hf O O O Lu O Lu O O Lu Sc O O O Lu O Lu O Lu Sc O O O", "tags": "11101010011010101100010010001110100001111110111101101010100001010011101011112111111121212122222122121222122212212221111121112221112222112212212111111111111111111111", "positions_angstrom": [[2.913, 1.445, 13.812], [7.178, 8.303, 10.274], [1.569, 8.386, 11.974], [6.634, 8.382, 7.435], [4.78, 10.305, 12.718], [3.826, 2.789, 8.75], [0.266, 9.097, 15.185], [9.465, 2.589, 8.202], [0.504, 2.255, 7.738], [9.387, 2.807, 17.559], [0.236, 8.008, 12.852], [0.215, 10.23, 7.696], [6.77, 9.415, 11.367], [9.564, 5.928, 6.015], [6.273, 1.681, 11.594], [0.152, 10.073, 6.06], [0.249, 3.261, 11.457], [6.772, 4.319, 11.308], [8.408, 1.641, 5.766], [4.251, 2.934, 7.21], [5.741, 6.997, 7.436], [2.898, 7.572, 12.459], [5.97, 5.375, 7.357], [7.142, 5.053, 6.294], [8.334, 5.754, 13.215], [5.689, 0.572, 6.028], [8.088, 7.968, 6.891], [10.138, 7.206, 8.325], [10.332, 1.807, 10.802], [0.994, 8.104, 10.464], [6.024, 5.297, 10.274], [8.391, 1.663, 7.4], [3.453, 3.722, 10.028], [6.766, 9.087, 8.877], [2.854, 0.858, 6.073], [1.548, 0.157, 5.401], [4.211, 0.313, 5.358], [1.001, 1.026, 9.95], [10.179, 7.273, 9.939], [6.056, 7.155, 13.581], [4.424, 5.016, 10.332], [7.106, 5.919, 15.661], [1.99, 4.425, 9.721], [4.683, 4.481, 6.91], [10.197, 7.855, 14.382], [6.293, 0.185, 12.228], [6.37, 6.886, 10.452], [9.198, 2.241, 9.742], [3.076, 2.492, 6.148], [6.551, 3.124, 12.38], [10.35, 5.757, 10.59], [6.43, 4.784, 8.793], [8.765, 7.95, 10.385], [9.149, 4.119, 7.806], [7.481, 6.669, 14.196], [2.651, 0.53, 7.684], [2.074, 9.953, 12.123], [9.586, 7.378, 6.792], [9.504, 0.503, 5.367], [8.792, 3.213, 5.367], [6.974, 1.133, 5.177], [3.317, 2.848, 11.343], [6.045, 9.573, 6.522], [3.189, 10.529, 13.157], [5.433, 1.809, 7.064], [8.686, 4.574, 6.312], [9.665, 0.959, 12.007], [8.707, 1.34, 13.286], [1.022, 4.676, 10.97], [1.196, 0.878, 8.317], [9.668, 1.377, 14.593], [10.424, 8.464, 5.895], [1.624, 3.582, 17.902], [8.831, 2.148, 19.988], [1.041, 2.184, 20.011], [10.361, 3.758, 19.191], [10.142, 1.538, 21.863], [2.456, 1.603, 18.428], [3.086, 6.71, 18.298], [4.914, 5.4, 20.027], [5.215, 2.899, 17.76], [3.15, 4.864, 19.28], [10.255, 6.69, 19.394], [6.828, 5.568, 19.702], [6.642, 5.317, 23.252], [2.618, 9.103, 17.277], [4.894, 9.269, 23.616], [3.939, 10.536, 19.031], [4.894, 7.901, 22.146], [3.87, 1.649, 16.951], [3.138, 4.067, 21.666], [6.642, 6.785, 21.857], [10.146, 4.066, 21.669], [10.142, 5.316, 23.255], [3.14, 1.538, 21.861], [5.676, 10.288, 19.848], [4.889, 4.02, 23.617], [1.395, 9.266, 23.618], [8.862, 5.154, 19.786], [10.141, 6.786, 21.862], [4.136, 4.563, 17.366], [1.394, 4.019, 23.629], [1.391, 1.209, 23.678], [8.392, 1.212, 23.677], [8.081, 2.848, 13.036], [8.388, 6.464, 23.676], [6.649, 4.065, 21.669], [4.893, 1.21, 23.67], [3.526, 6.171, 15.151], [4.893, 2.651, 22.145], [6.65, 9.314, 21.663], [10.297, 0.434, 20.053], [1.392, 7.901, 22.143], [1.391, 6.462, 23.676], [8.393, 7.903, 22.144], [2.979, 8.59, 19.195], [5.097, 8.312, 15.899], [1.445, 10.32, 19.27], [7.438, 0.319, 13.422], [1.185, 5.21, 19.897], [10.142, 10.563, 23.249], [0.162, 2.522, 15.836], [6.808, 10.005, 18.323], [1.29, 7.888, 20.082], [3.144, 6.786, 21.861], [6.644, 10.566, 23.248], [10.144, 9.315, 21.662], [4.873, 8.357, 20.036], [7.849, 1.504, 18.192], [8.513, 7.818, 20.058], [1.391, 2.654, 22.152], [8.394, 2.655, 22.15], [3.141, 10.562, 23.248], [8.397, 4.02, 23.627], [9.298, 10.47, 18.4], [10.235, 5.371, 17.712], [3.141, 5.315, 23.253], [6.646, 1.537, 21.858], [1.487, 3.74, 14.951], [4.894, 6.463, 23.679], [8.396, 9.269, 23.619], [4.18, 7.63, 13.993], [3.141, 9.314, 21.661], [3.817, 2.87, 19.362], [6.146, 1.74, 19.325], [0.563, 9.588, 17.081], [9.368, 4.006, 15.308], [5.178, 6.392, 16.753], [6.863, 4.232, 18.198], [8.554, 7.876, 14.593], [3.233, 3.468, 13.294], [8.042, 8.427, 18.197], [9.921, 7.92, 17.844], [1.634, 5.001, 12.428], [6.766, 6.908, 18.233], [10.082, 4.754, 13.452], [3.213, 9.443, 14.42], [4.098, 10.107, 16.189], [0.297, 6.397, 14.896], [1.756, 5.435, 16.223], [8.427, 4.768, 16.776], [5.376, 3.477, 13.412], [1.132, 1.134, 16.936], [6.713, 2.006, 16.712]]}, "run_times": ["melt and quench of 2 cells with the learned potential PET-MAD, 64 runs (164 atoms): 2,024 to 5,140 s each on 4 vCPUs (AMD EPYC, Intel Xeon).", "r²SCAN relaxation, 128 runs (164 atoms): 130 to 1,020 s each on 16 vCPUs (AMD EPYC, Intel Xeon).", "HSE06 single point, 4 runs (164 atoms): 425 to 596 s each on 16 vCPUs (AMD EPYC)."]}